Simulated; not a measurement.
{"formula": "Cs3As5O9", "space_group": "P31m", "property": "second-order optical susceptibility", "method": {"name": "r²SCAN perturbation theory to third order, for the electrons at low frequency with the ions held", "program": "The DFT code, with our own scripts for the figures over directions", "known_error": "In our tests on 17 crystals with gaps over 1.5 eV in r²SCAN, a main entry was typically 15% from the one measured with infrared light and at worst 3 times it, in NaNO₂, and small entries were far rougher."}, "notes": ["The response has local fields but no excitons, and keeps r²SCAN's own gap, which is about 3.8 eV on its k-mesh, though a mesh can miss the band edges.", "d is half of χ⁽²⁾, in Voigt's notation with x along a and z along c. Symmetry, and Kleinman's at low frequency, gives the entries that aren't listed, and all change sign in the inverted crystal.", "A powder's d is Kurtz and Perry's root mean square over orientations, which ignores phase matching. The largest d is a size, without its sign.", "Miller's ratio is the powder's d over the cube of the mean linear susceptibility.", "The remaining notes are on the crystal's structure and ground state.", "The gap in r²SCAN is typically 20 to 30% too narrow, by our tests."], "caution": "Some of these results are doubtful; see the notes after them.", "values": {"powder_d_pm_per_V": 1.19, "largest_d_with_pump_and_harmonic_polarised_alike_pm_per_V": 1.64, "light_polarised_for_that_d": "at θ = 65° from z and φ = 60° from x", "d_pm_per_V": {"d33": -1.24, "d31": 1.12, "d11": -0.76}, "refractive_indices_for_light_polarised": {"across c": 1.742, "along c": 1.626}, "miller_ratio_pm_per_V": 0.172}, "structure": {"cell": {"a": 8.586, "c": 6.039}, "sites": [["Cs", "3c", 0.3703, 0, 0], ["As", "2b", "1/3", "2/3", 0.473], ["As", "3c", 0.7385, 0, 0.5046], ["O", "3c", 0.6822, 0, 0.2386], ["O", "6d", 0.1839, 0.7123, 0.629]], "relaxed_in": "r²SCAN", "starting_structure": "a measured one from the Crystallography Open Database"}, "ground_state": {"method": "r²SCAN", "program": "dft", "energy_above_hull_meV_per_atom": 0, "magnetic_order": "none"}, "notes_on_the_results": {"notes": ["A vibration at Γ is imaginary, at 34i cm⁻¹, so in r²SCAN the crystal would distort, unless zero-point motion or heat holds it. The values are for the structure as it stands."]}, "run_times": {"this_property": ["r²SCAN DFPT Raman tensors and χ⁽²⁾ with their ground state (17 atoms, 12 k-points, 36-point k-mesh for the density and further k-points of its own for the field's response): 3.0 min on 16 vCPUs (Intel Xeon)."]}}